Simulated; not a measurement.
{"material": "amorphous SiO₂/largely crystalline HfO₂ with an oxide layer of 75% Na and 25% In", "family": "dipole layers between amorphous silica and largely crystalline hafnia", "design": {"dopant": "In", "codopant": "Na", "share": 75}, "added_cations_1e14_per_cm2": {"In": 1.81, "Na": 5.44}, "method": "Learned potentials made this structure. NEP89 quenched the two films, and PET-MAD relaxed them, and then, with every mass set to 25 u, melted the middle of the stack at 5000 K, held it at 3200 K for 4.5 ps, cooled it to 1400 K in 9 ps and then to 100 K, and relaxed it. r²SCAN at 500 eV (PAW, Γ point, dipole correction) then relaxed it for up to 12 steps, towards 0.12 eV/Å. Atoms tagged 0 stayed where the potentials put them, and those tagged 2 moved as one body. The undoped stacks' and crystalline oxides' values were calculated beforehand in the DFT code, with the same PAW files. A threshold shift is the vacuum step of a blank, which is the same stack with a layer of HfO₂, less this stack's.", "check_against_measurements": "This method missed its check: for six elements, differences between mean shifts were 0.32 V off, where 0.25 was allowed and predicting no change gives 0.44. That supports a large change's direction, and not its size. The other quantities are unchecked. No measured shift was compared for In. No measured shift was compared for Na.", "limits": "There is no silicon channel, gate metal or fixed charge, and the layer was put at the interface by hand. The potentials have no explicit long-range electrostatics. PET-MAD's energies favour large dipoles more than r²SCAN's do, so it probably exaggerates differences between layers. The slab's free faces can set its gap. The melt's height is fixed by an assumed volume for each oxide, which the added thickness mostly repeats.", "note": "This is one small glass. Its step scatters from glass to glass by 0.6 to 1.2 V, depending on the layer, so only the mean of many is a prediction. A state's shares are as the DFT code divides it among the atoms, and another division would give other shares.", "zero_of_the_shifts": "The blank only adds HfO₂ to HfO₂, which should shift nothing, yet its vacuum step lies 0.26 ± 0.05 V from that of the stack with no layer, for an unknown cause. So the zero of these shifts is unsure by about that much, and those from the blank were mostly more negative than the measured ones.", "threshold_shift_of_all_cells_V": {"mean": -1.382, "standard_error": 0.087, "cells": 126, "mean_from_the_stack_with_no_layer": -1.115}, "r2SCAN": {"vacuum_step_hafnia_less_silica_eV": 0.784, "slab_gap_eV": 3.103, "highest_filled_state_shares": {"Si": 0.0, "O": 0.92, "Hf": 0.04, "In": 0.03, "Na": 0.01}, "lowest_empty_state_shares": {"Si": 0.29, "O": 0.65, "Hf": 0.01, "In": 0.0, "Na": 0.04}, "threshold_shift_V": -2.4, "largest_force_left_eV_per_angstrom": 0.091, "dopants": {"In": {"effective_coordination_number": 5.4, "oxygen_bond_angstrom": 2.154, "share_of_its_oxygens_on_Si": 0.25, "share_of_its_oxygens_on_Hf": 0.92}, "Na": {"effective_coordination_number": 4.17, "oxygen_bond_angstrom": 2.351, "share_of_its_oxygens_on_Si": 0.52, "share_of_its_oxygens_on_Hf": 0.64}}, "Si_O_Si_bridges": 44, "oxygens_on_one_Si": 9, "O_O_bonds": 0}, "structure_from_the_learned_potentials": {"cell_angstrom": [10.5, 10.5, 28.0], "elements": "Si O Si O O O O O O Si O O O O Si Si O Si O Si O O O O Si O Si Si O O Si O O Si Si Si O O O Si O Si O O O Si Si Si Si O O O O O O O O O O O Si Si O O Si O O Si O O O O Hf O O O O O O O O O O O Hf Hf Hf O Hf O O O O O Hf Hf O O Hf O Hf O O O Hf O O O O Hf Hf O O Hf O O O O Hf Hf O O Hf Hf O O Hf O O Hf O O O Hf Hf O O O Hf O Hf O Hf O In Na In Na Na O O O O Na Na Na O O", "tags": "11101010110010101110000110000110000010011010110111100110111000100001110011112122211211121222111221212222121122212221211121121112211112211221222211111111111111", "positions_angstrom": [[5.083, 9.844, 11.246], [0.936, 10.491, 10.373], [1.256, 7.497, 13.53], [9.895, 1.526, 6.181], [5.924, 2.927, 12.18], [2.95, 8.216, 5.458], [0.323, 8.717, 14.004], [3.954, 6.67, 8.883], [9.794, 1.625, 10.342], [10.342, 0.519, 11.435], [7.539, 0.433, 5.412], [5.524, 9.154, 5.383], [0.525, 6.178, 14.178], [8.316, 4.594, 7.824], [7.834, 9.413, 11.508], [4.426, 3.384, 8.706], [0.97, 3.664, 13.009], [6.997, 5.168, 8.722], [1.674, 2.522, 10.555], [0.412, 2.685, 6.724], [1.203, 8.597, 7.37], [1.874, 0.763, 8.348], [1.94, 2.366, 6.307], [6.47, 6.772, 8.564], [7.124, 6.874, 12.995], [10.326, 4.081, 6.159], [7.068, 9.426, 5.854], [8.041, 10.284, 8.453], [0.317, 2.795, 8.352], [5.213, 8.777, 10.001], [1.65, 2.492, 12.183], [9.375, 7.399, 7.404], [2.1, 6.208, 6.953], [9.219, 7.242, 5.786], [4.06, 9.236, 6.113], [2.875, 1.327, 7.158], [0.723, 1.173, 12.668], [3.12, 4.274, 8.378], [8.546, 5.795, 5.461], [6.985, 4.174, 11.782], [6.455, 10.021, 12.117], [1.636, 7.568, 6.18], [7.747, 7.834, 11.785], [5.764, 4.244, 8.353], [7.329, 4.638, 10.226], [4.553, 2.315, 11.521], [8.265, 1.59, 6.289], [5.116, 7.782, 8.701], [0.548, 6.719, 10.689], [4.355, 3.3, 10.294], [7.737, 9.882, 9.956], [0.289, 7.352, 5.254], [3.415, 0.221, 6.114], [10.053, 5.689, 11.377], [1.41, 7.457, 11.868], [9.588, 9.929, 8.118], [6.386, 5.544, 12.406], [4.701, 0.854, 10.811], [9.156, 10.139, 12.113], [7.849, 1.303, 7.868], [10.303, 8.498, 8.167], [2.657, 5.803, 8.427], [1.549, 5.992, 9.591], [7.112, 9.356, 7.486], [8.732, 4.411, 6.28], [4.313, 8.902, 7.664], [8.168, 8.371, 5.252], [0.839, 1.564, 9.456], [3.932, 9.301, 12.205], [10.449, 7.94, 9.698], [4.19, 2.051, 7.804], [7.878, 3.098, 5.788], [4.453, 10.184, 17.224], [3.131, 3.21, 16.655], [0.978, 5.906, 19.047], [8.383, 6.395, 13.876], [1.006, 4.306, 22.747], [2.959, 6.03, 16.979], [4.507, 4.307, 22.747], [1.006, 9.556, 22.747], [9.758, 1.897, 20.738], [4.53, 0.775, 18.953], [2.751, 7.568, 14.151], [8.007, 9.555, 22.747], [7.83, 9.953, 17.351], [9.768, 4.73, 13.478], [6.455, 7.137, 18.599], [4.508, 9.555, 22.747], [2.648, 7.06, 18.602], [6.258, 9.872, 20.927], [6.255, 1.899, 20.738], [9.758, 9.872, 20.927], [4.553, 3.322, 18.854], [5.896, 8.832, 17.623], [7.976, 4.651, 16.887], [2.756, 8.405, 22.318], [4.504, 7.115, 22.685], [8.379, 3.709, 12.386], [9.758, 3.156, 22.32], [0.996, 8.454, 19.151], [4.508, 5.74, 21.217], [8.009, 4.306, 22.748], [8.009, 7.114, 22.688], [4.508, 1.865, 22.694], [9.886, 7.165, 18.573], [2.757, 4.624, 20.929], [4.387, 10.222, 15.16], [0.055, 8.332, 16.904], [9.758, 4.62, 20.925], [6.258, 3.155, 22.321], [9.758, 8.404, 22.318], [7.916, 0.768, 19.086], [1.007, 7.114, 22.691], [4.509, 0.493, 21.222], [2.751, 7.151, 20.734], [4.571, 6.311, 19.084], [1.008, 1.865, 22.693], [2.561, 0.708, 17.055], [4.335, 8.642, 14.019], [1.137, 9.802, 17.717], [2.759, 1.903, 20.739], [8.208, 8.407, 18.564], [9.815, 1.934, 18.641], [2.757, 3.157, 22.322], [1.015, 0.722, 19.167], [6.296, 0.827, 16.974], [2.724, 2.298, 18.393], [6.258, 4.623, 20.929], [6.258, 7.148, 20.735], [6.25, 2.211, 18.517], [8.055, 5.886, 19.068], [0.845, 3.099, 18.222], [8.238, 3.197, 18.267], [8.008, 0.49, 21.22], [1.007, 5.742, 21.218], [3.027, 8.789, 17.591], [6.221, 3.453, 16.744], [8.007, 1.864, 22.689], [1.009, 0.492, 21.221], [9.389, 6.124, 16.827], [8.009, 5.739, 21.218], [9.76, 7.148, 20.736], [6.257, 8.405, 22.317], [2.758, 9.876, 20.93], [4.523, 4.72, 17.182], [9.818, 0.124, 14.569], [9.443, 7.653, 15.279], [2.491, 9.172, 9.638], [9.593, 3.91, 10.027], [6.388, 5.994, 16.951], [6.008, 7.658, 13.83], [9.789, 0.476, 17.189], [8.174, 9.303, 15.531], [2.868, 1.72, 15.042], [6.37, 2.019, 15.019], [1.131, 4.772, 16.628], [3.279, 2.313, 12.576], [8.98, 4.011, 15.203]]}, "structure_after_r2SCAN": {"cell_angstrom": [10.5, 10.5, 28.0], "elements": "Si O Si O O O O O O Si O O O O Si Si O Si O Si O O O O Si O Si Si O O Si O O Si Si Si O O O Si O Si O O O Si Si Si Si O O O O O O O O O O O Si Si O O Si O O Si O O O O Hf O O O O O O O O O O O Hf Hf Hf O Hf O O O O O Hf Hf O O Hf O Hf O O O Hf O O O O Hf Hf O O Hf O O O O Hf Hf O O Hf Hf O O Hf O O Hf O O O Hf Hf O O O Hf O Hf O Hf O In Na In Na Na O O O O Na Na Na O O", "tags": "11101010110010101110000110000110000010011010110111100110111000100001110011112122211211121222111221212222121122212221211121121112211112211221222211111111111111", "positions_angstrom": [[5.22, 9.947, 11.09], [0.851, 10.525, 10.349], [1.703, 7.633, 13.28], [9.895, 1.526, 6.181], [6.132, 3.054, 12.13], [2.95, 8.216, 5.458], [0.723, 8.863, 13.587], [3.954, 6.67, 8.883], [9.895, 1.816, 10.421], [10.384, 0.661, 11.479], [7.539, 0.433, 5.412], [5.524, 9.154, 5.383], [1.005, 6.322, 13.955], [8.316, 4.594, 7.824], [7.943, 9.492, 11.547], [4.426, 3.384, 8.706], [1.3, 3.792, 12.803], [7.003, 5.163, 8.728], [1.881, 2.461, 10.465], [0.412, 2.685, 6.724], [1.203, 8.597, 7.37], [1.874, 0.763, 8.348], [1.94, 2.366, 6.307], [6.464, 6.756, 8.525], [7.466, 6.974, 13.053], [10.326, 4.081, 6.159], [7.068, 9.426, 5.854], [8.041, 10.284, 8.453], [0.317, 2.795, 8.352], [5.318, 8.792, 9.936], [1.894, 2.511, 12.09], [9.375, 7.399, 7.404], [2.1, 6.208, 6.953], [9.219, 7.242, 5.786], [4.06, 9.236, 6.113], [2.875, 1.327, 7.158], [0.896, 1.276, 12.628], [3.12, 4.274, 8.378], [8.546, 5.795, 5.461], [7.225, 4.28, 11.82], [6.48, 9.927, 12.147], [1.636, 7.568, 6.18], [8.013, 7.914, 11.783], [5.764, 4.244, 8.353], [7.432, 4.694, 10.226], [4.806, 2.384, 11.46], [8.265, 1.59, 6.289], [5.118, 7.777, 8.675], [0.652, 6.768, 10.625], [4.426, 3.386, 10.295], [7.769, 9.968, 9.988], [0.289, 7.352, 5.254], [3.415, 0.221, 6.114], [10.153, 5.815, 11.387], [1.759, 7.452, 11.611], [9.588, 9.929, 8.118], [6.692, 5.654, 12.478], [5.106, 0.994, 10.641], [9.166, 10.348, 12.159], [7.849, 1.303, 7.868], [10.303, 8.498, 8.167], [2.657, 5.803, 8.427], [1.478, 5.919, 9.499], [7.112, 9.356, 7.486], [8.732, 4.411, 6.28], [4.313, 8.902, 7.664], [8.168, 8.371, 5.252], [0.877, 1.584, 9.457], [3.986, 9.553, 12.01], [10.489, 7.971, 9.692], [4.19, 2.051, 7.804], [7.878, 3.098, 5.788], [5.248, 10.598, 16.94], [3.908, 3.666, 16.438], [1.808, 6.314, 18.743], [8.781, 6.547, 13.876], [1.832, 4.702, 22.465], [3.798, 6.504, 16.666], [5.334, 4.702, 22.465], [1.833, 9.951, 22.466], [10.585, 2.293, 20.456], [5.336, 1.17, 18.676], [3.184, 7.797, 13.892], [8.833, 9.95, 22.465], [8.581, 10.364, 17.112], [10.164, 4.898, 13.402], [7.255, 7.58, 18.352], [5.335, 9.95, 22.465], [3.47, 7.469, 18.323], [7.084, 10.268, 20.646], [7.082, 2.295, 20.456], [10.585, 10.267, 20.645], [5.327, 3.72, 18.628], [6.683, 9.278, 17.438], [8.74, 5.085, 16.852], [3.583, 8.8, 22.036], [5.33, 7.51, 22.403], [8.601, 3.81, 12.47], [10.584, 3.551, 22.038], [1.788, 8.859, 18.856], [5.334, 6.136, 20.935], [8.836, 4.701, 22.466], [8.836, 7.509, 22.406], [5.335, 2.261, 22.412], [10.723, 7.579, 18.292], [3.583, 5.02, 20.647], [4.951, 10.462, 14.891], [0.849, 8.76, 16.551], [10.584, 5.015, 20.643], [7.084, 3.55, 22.039], [10.584, 8.8, 22.036], [8.715, 1.13, 18.806], [1.834, 7.509, 22.409], [5.335, 0.888, 20.94], [3.578, 7.546, 20.452], [5.381, 6.697, 18.803], [1.834, 2.26, 22.411], [3.364, 1.135, 16.783], [4.766, 8.905, 13.79], [1.949, 10.202, 17.432], [3.586, 2.298, 20.457], [9.027, 8.783, 18.261], [10.614, 2.325, 18.37], [3.584, 3.552, 22.04], [1.823, 1.122, 18.876], [7.07, 1.254, 16.656], [3.504, 2.702, 18.152], [7.085, 5.018, 20.647], [7.085, 7.544, 20.454], [7.009, 2.602, 18.284], [8.868, 6.272, 18.774], [1.62, 3.506, 17.962], [8.999, 3.573, 18.15], [8.835, 0.886, 20.938], [1.833, 6.137, 20.936], [3.838, 9.216, 17.365], [7.018, 3.901, 16.592], [8.834, 2.259, 22.408], [1.835, 0.888, 20.939], [10.226, 6.469, 16.576], [8.836, 6.135, 20.936], [10.587, 7.543, 20.454], [7.084, 8.801, 22.035], [3.585, 10.272, 20.648], [5.317, 5.147, 16.957], [10.687, 0.313, 14.61], [10.003, 7.956, 15.09], [2.504, 9.136, 10.194], [9.736, 4.043, 9.982], [7.204, 6.446, 16.719], [6.352, 7.771, 13.868], [10.565, 0.881, 16.896], [8.843, 9.654, 15.294], [3.842, 2.18, 14.838], [7.762, 2.676, 14.837], [1.968, 5.18, 16.373], [3.518, 2.259, 12.482], [9.598, 4.179, 15.156]]}, "run_times": ["melt and quench of 2 cells with the learned potential PET-MAD, 64 runs (158 atoms): 2,750 to 7,012 s each on 4 vCPUs (AMD EPYC, Intel Xeon).", "r²SCAN relaxation, 126 runs (158 atoms): 117 to 786 s each on 16 vCPUs (AMD EPYC, Intel Xeon).", "HSE06 single point, 4 runs (158 atoms): 365 to 646 s each on 16 vCPUs (AMD EPYC)."]}